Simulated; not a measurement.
{"film": "amorphous In–Zn oxide (In:Zn = 1:3)", "defect": "one added H", "series": "Added H atoms in amorphous In–Zn oxide (In:Zn = 1:3), from site to site", "method": "Plane-wave PAW DFT in our DFT code, at the one k-point (¼, ¼, ¼) and at the film's own fixed lattice. r²SCAN found the structures, with the middle of a smooth cutoff at 330 eV in the searches and then at 540 eV. HSE06, DD-PBE0 and HISS are single points at those structures, at 510 eV. DD-PBE0 has 1/ε∞ = 0.252 of exact exchange, by the film's calculated ε∞, and HISS is a double range-separated hybrid. An even number of electrons was relaxed without spin, and then tested for a lower magnetic state in r²SCAN, but in the hybrids only at saddles with a narrow gap. \"HSE06, relaxed\" is no single point, but has each structure converged again in HSE06. At each charge DFT relaxed starting structures about the site, and for a full shell that stayed there a learned potential proposed more. The lowest form at the site was taken, which needn't be the lowest in the cell. Where hops were searched, it then settled, step by step, into any lower minimum that it reaches with its electrons kept, either over less than 0.2 eV or, if that minimum is no hop away, by a way no higher than its lowest hop. Values are for the settled form unless they say otherwise. H was searched throughout one sphere, of radius 3.5 Å about an O, so its forms lie at different places. At +1 it's a hydroxyl. At −1 it was searched as H⁻ on metal, and separately as a hydroxyl beside two electrons that metals trap within 4.2 Å of the H, and a level takes the lower of those in each method unless it says otherwise. That second search mostly began by drawing two metals together as the O between them made way. It had no learned potential, hops or settling, so how fast its form arises is unknown, and charge 0 wasn't started from it. A formation energy has the Fermi level at the conduction edge, counts O from ½O₂ and H from ½H₂ at rest, and has Kumagai and Oba's correction for a charge's images. A level (q/q′) is the Fermi level at which those charges tie. Levels are counted from the same method's conduction edge in the perfect cell, with its atoms at rest, so a negative one is in the gap and a positive one in the band. That edge is at Γ, from a 2×2×2 mesh. Electrons that spread over more than a quarter of the atoms are the band's, and give no value. Atoms' shares and charges, lengths and harmonic wavenumbers are r²SCAN's. A free energy adds the ideal gas and three modes for each atom that comes or goes, and no other change in the film's vibrations or edges. To see whether the glass itself had relaxed, each full shell's form was undone, with any missing O put back in the best of up to 25 holes. A form one hop away wasn't, and may include such a gain. It's the end of one of the lowest few hops, and others may end lower. In, Ga and Zn count as bonded to O within 2.65, 2.35 and 2.5 Å, and to H within 2.45, 2.2 and 2.25. A bond to O is broken or made if it passes that by 0.15 Å on both sides. Coordinates are in Å from the O, the vacant site, the H or the middle of two H.", "film's_making": "The film is modelled by 7 cubic, periodic and stoichiometric cells of 153 atoms, with no surface and no hydrogen of their own. A learned potential cooled each from a melt, at 30 K/ps from 1,900 to 700 K, at no pressure. Most compositions were cooled more slowly, but those like this one then tend to crystallise. 3 more of this film's cells were dropped for beginning to crystallise. r²SCAN relaxed the cells to zero pressure, though a cube keeps a shear stress of about 1 GPa, and aged them: it put a vacancy (neutral, and +2) or a proton at each O, or a hydride beside each metal atom, relaxed, undid that and relaxed again, and kept any form that was over 0.04 eV lower with no O–O or metal–metal bond. A wider search can still find lower ones. A sputtered or ALD film isn't made so, and its structure may differ.", "known_errors": "At 34 sites r²SCAN's search was repeated with twice the effort and another seed. Of their 60 forms, 49 kept their energy within 0.05 eV. Seven came out lower, by up to 0.4 eV (about 30% of r²SCAN's gap), and four higher, by up to 0.75. Forms in five compositions were relaxed again in cells eight times as large, in r²SCAN at the lower cutoff and with no new search. Some bare vacancies then gave their electrons to the band, and fell by 0.4 to 1.5 eV (30% of r²SCAN's gap or more), so the small cell can hold forms that a film wouldn't. They were all three neutral ones whose filled level lay within 0.3 eV of the conduction edge, three of 13 from there to 0.7, and seven of nine at +1 within 0.6, but none of 13 deeper forms. With electrons kept at the defect, 39 levels moved by 0.05 eV (root mean square; 4% of that gap), and 81 formation energies by 0.06, but 20 others, in which more than five atoms move over 0.5 Å, by 0.18 (15%). At the same structures, 16 r²SCAN levels differed in VASP by 0.04 eV, and 40 formation energies by 0.07 (root mean squares; 3 and 5% of the gap). From each method's conduction edge, 29 levels lay on average 0.57 eV higher in r²SCAN than in the RPA with G₀W₀'s edge, and 0.40 higher in HSE06 (19 and 14% of G₀W₀'s gap). DD-PBE0's and HISS's differed from the RPA's by 2 and 5% of it (root mean squares), though their gaps are 17% wider. Those tests were made before the hydroxyl was searched at −1. With about twice the starts its energy stayed within 0.05 eV at 17 of 24 sites, fell at six, by up to 0.3 eV (about 25% of r²SCAN's gap), and rose at one, by 0.4. A site then also starts from the whole cell's other minima, which lowered about one in eight, by a median of 0.3 eV and up to 1.2. Others may be missed by as much. In cells eight times as large, 20 forms with two electrons trapped beside one H were relaxed again too. Five of the nine whose filled level lay over r²SCAN's conduction edge or within 0.3 eV of it gave them to the band, but none of 11 deeper ones. With their electrons kept, their levels moved by 0.05 eV (root mean square; 3% of r²SCAN's gap). With the hydroxyl, 13 r²SCAN levels differed in VASP by 0.02 eV (2% of the gap), and 11 lay on average 0.57 eV over the RPA's, HSE06's 0.36 over, DD-PBE0's 0.04 under and HISS's 0.06 over (19, 12, 1 and 2% of G₀W₀'s gap). The correction for images puts its whole charge at the H, which by a model of two point charges lowers its level by about 0.02 eV.", "lab_check": "We found no measured thermodynamic level or formation energy of this defect in an amorphous film, so those and their trends with composition are unchecked. r²SCAN and HSE06 make H a shallow donor in crystalline ZnO, In₂O₃ and β-Ga₂O₃, as H or muonium is observed to be, while DD-PBE0 and HISS put its (+1/−1) level 0.3 eV under β-Ga₂O₃'s conduction edge. In dense amorphous InGaZnO₄ each method makes the lowest H⁺ stabler than the lowest H⁻ up to the conduction edge, in all eight cells, and in HSE06 no neutral atom was stable at any of 58 sites, as measured carriers and muons imply. A hydroxyl beside two trapped electrons, which was searched after that check, is stabler than the cell's lowest H⁺ at the edge in one of them in DD-PBE0 and HISS, and in none in r²SCAN or HSE06. With no bar set, H⁻'s filled level there (at the 50 or so sites where it stood out from the valence band) was on average 27% shallower in HSE06 than a measured state that grows with H but may be OH's, and 3 to 6% deeper in HISS and DD-PBE0. Five of hydrogen's harmonic wavenumbers in crystalline ZnO and In₂O₃ were 5.3% from measured ones in r²SCAN (root mean square, with the stretches' anharmonicity taken out), which just misses our bar of 5%. HSE06's gap of amorphous InGaZnO₄ is 21% under measured ones, and DD-PBE0's and HISS's are 8 to 9% over.", "cell": {"atoms": "In18 Zn54 O81", "side_Å": 12.39, "film's_density_g/cm³": 6.03}, "site": "cell 3, site 128, an O that was chosen at random, apart from its cell's others", "cell's_gap_eV": {"r²SCAN": 0.96, "HSE06": 2.08, "DD-PBE0": 2.78, "HISS": 2.95, "HSE06, relaxed": 2.13}, "calculated_static_permittivity_in_the_correction": 13.3, "charges": [{"charge": "+1", "starting_structures": "48, of which 7 went to another place or bonding", "hydrogen_is": "a hydroxyl", "hydrogen": [{"nearest_O_Å": 0.972, "next_O_Å": 2.0, "between_those_O_Å": 2.73, "nearest_O's_metals": "Zn at 2.06 Å (4 O), Zn at 2.07 Å (4 O), Zn at 2.12 Å (4 O)", "Bader_charge_e": 0.58}], "from_the_chosen_site_Å": 5.11, "film's_change": {"furthest_move": "Zn by 1.84 Å", "move_over_0.5_Å": "1 Zn and 1 O", "bonds_broken": "1 In–O and 3 Zn–O", "bonds_made": "2 Zn–O"}, "atoms_within_3.5_Å_xyz": "H 0.00 0.00 0.00; O -0.60 -0.74 0.19; O -0.19 1.95 0.39; Zn -1.13 -0.01 2.05; Zn -1.56 -0.78 -1.64; Zn 0.61 -2.43 -0.20; O 1.68 -1.42 -1.38; Zn 1.09 2.36 -1.01; O -2.56 0.99 -1.44; In -1.89 2.67 -0.48; Zn 3.20 -0.32 -1.15; O 0.03 1.17 3.23; Zn 0.25 2.77 2.09; O 1.49 -2.76 1.52", "H's_wavenumbers_cm⁻¹": [3632, 980, 645], "formation_energy_eV": {"r²SCAN": -1.32, "HSE06": -1.26, "DD-PBE0": -0.95, "HISS": -1.13, "HSE06, relaxed": -1.23}, "of_which_the_images'_correction_in_r²SCAN_eV": 0.1, "to_add_for_a_free_energy_eV": {"for its H, against 0.05 bar of H₂": {"100 °C": 0.44}}}, {"charge": "0", "searched_without": "any start from the hydroxyl beside trapped electrons, which with one electron may be a form too, and the lowest", "starting_structures": "2, of which 1 gave electrons to the conduction band", "hydrogen_is": "H on metal", "hydrogen": [{"nearest_O_Å": 2.223, "its_metals": "Zn at 1.85 Å (4 O), Zn at 1.98 Å (4 O), In at 2.35 Å (5 O)", "Bader_charge_e": -0.18}], "from_the_chosen_site_Å": 3.61, "film's_change": {"furthest_move": "Zn by 0.16 Å"}, "formation_energy_eV": {"r²SCAN": 2.11, "HSE06": 2.4, "DD-PBE0": 2.41, "HISS": 2.55}}, {"charge": "−1", "searched_as": "H⁻ on metal", "starting_structures": "45, of which 9 gave electrons to the conduction band and 1 went to another place or bonding", "hydrogen_is": "H on metal", "hydrogen": [{"nearest_O_Å": 2.56, "its_metals": "In at 2.00 Å (5 O), In at 2.09 Å (4 O)", "Bader_charge_e": -0.51}], "from_the_chosen_site_Å": 2.7, "film's_change": {"furthest_move": "In by 0.45 Å", "bonds_broken": "1 Zn–O"}, "atoms_within_3.5_Å_xyz": "H 0.00 0.00 0.00; In 1.10 1.53 -0.68; In -0.76 -1.90 0.43; Zn -2.02 1.29 0.08; O -0.45 2.49 0.42; O -2.43 -0.70 0.44; O 0.13 -2.10 -1.54; Zn 1.36 -0.29 2.22; O 2.15 -0.20 -1.53; Zn 0.43 -0.43 -2.60; O 1.11 -2.06 1.36; O 2.23 1.20 1.18; O -0.50 0.13 2.83; O -0.07 1.42 -2.63; In 2.20 -2.10 -0.54; Zn -2.38 -0.59 2.41", "H's_wavenumbers_cm⁻¹": [1228, 853, 614], "highest_filled_Kohn–Sham_level_with_over_8%_on_H,_where_near_or_over_the_valence_edge_eV": {"HSE06": -1.72, "DD-PBE0": -2.42, "HISS": -2.48, "HSE06, relaxed": -1.74}, "formation_energy_eV": {"r²SCAN": 1.52, "HSE06": 1.34, "DD-PBE0": 1.02, "HISS": 0.94, "HSE06, relaxed": 1.31}, "of_which_the_images'_correction_in_r²SCAN_eV": 0.12, "a_lower_form_one_hop_away": {"hop": "H moves among the metals", "barrier_in_r²SCAN_eV": 0.29, "formation_energy_eV": {"r²SCAN": 1.07, "HSE06": 0.95, "DD-PBE0": 0.64, "HISS": 0.63, "HSE06, relaxed": 0.93}}, "to_add_for_a_free_energy_eV": {"for its H, against 0.05 bar of H₂": {"100 °C": 0.28, "250 °C": 0.4}}}, {"charge": "−1", "searched_as": "a hydroxyl beside two trapped electrons", "starting_structures": "95, of which 56 gave electrons to the conduction band, 3 trapped their charge elsewhere in the film and 3 went to another place or bonding", "hydrogen_is": "a hydroxyl", "hydrogen": [{"nearest_O_Å": 0.976, "next_O_Å": 1.77, "between_those_O_Å": 2.72, "nearest_O's_metals": "Zn at 2.09 Å (4 O), In at 2.24 Å (6 O), In at 2.26 Å (6 O)", "Bader_charge_e": 0.56}], "trapped_electrons": {"of_the_highest_filled_level": "In with 4 O has 17% (and gains 0.64 e), Zn with 4 O has 12% (and gains 0.31 e), Zn with 3 O has 7% (and gains 0.18 e)", "closest_of_those_metals": "In–Zn at 2.70 Å, against 3.00 in the perfect film"}, "from_the_chosen_site_Å": 2.57, "film's_change": {"furthest_move": "O by 3.46 Å", "move_over_0.5_Å": "2 O", "bonds_broken": "1 In–O and 2 Zn–O", "bonds_made": "2 In–O"}, "atoms_within_3.5_Å_xyz": "H 0.00 0.00 0.00; O 0.02 -0.21 -0.95; O -0.23 -0.07 1.76; Zn 1.67 -0.61 1.23; Zn -1.75 0.89 -1.12; O -0.17 2.33 -0.68; In -0.65 -2.33 -0.55; In -0.42 2.11 1.43; In 1.40 1.36 -1.74; O 2.46 0.92 0.16; Zn -2.15 -0.85 1.38; O -2.37 -1.19 -0.51; O 1.28 -2.36 0.34; O -2.40 1.58 0.71; O 0.31 -2.38 -2.54; O 2.34 -0.42 -2.57", "H's_wavenumbers_cm⁻¹": [3446, 1026, 918], "trapped_electrons'_Kohn–Sham_level_eV": {"r²SCAN": -0.24, "HSE06": -0.85, "DD-PBE0": -1.52, "HISS": -1.35, "HSE06, relaxed": -0.9}, "formation_energy_eV": {"r²SCAN": 1.85, "HSE06": 1.64, "DD-PBE0": 1.33, "HISS": 1.48, "HSE06, relaxed": 1.61}, "of_which_the_images'_correction_in_r²SCAN_eV": 0.1, "to_add_for_a_free_energy_eV": {"for its H, against 0.05 bar of H₂": {"100 °C": 0.45}}, "relaxed_at_+1,_in_r²SCAN_at_the_lower_cutoff": {"over_the_form_given_at_+1_eV": 2.78, "film's_furthest_atom_from_its_first_place_Å": 2.37}}], "level_(+1/−1)_from_the_conduction_edge_eV": {"r²SCAN": 1.42, "HSE06": 1.3, "DD-PBE0": 0.99, "HISS": 1.04, "HSE06, relaxed": 1.27}, "that_level_with_each_form_at_−1_eV": {"searched as H⁻ on metal": {"r²SCAN": 1.42, "HSE06": 1.3, "DD-PBE0": 0.99, "HISS": 1.04, "HSE06, relaxed": 1.27}, "searched as a hydroxyl beside two trapped electrons": {"r²SCAN": 1.58, "HSE06": 1.45, "DD-PBE0": 1.14, "HISS": 1.3, "HSE06, relaxed": 1.42}}, "that_level_with_the_lower_forms_one_hop_away_eV": {"r²SCAN": 1.19, "HSE06": 1.1, "DD-PBE0": 0.79, "HISS": 0.88, "HSE06, relaxed": 1.08}, "stable_charge_at_the_conduction_edge,_before_any_hop": {"r²SCAN": "+1", "HSE06": "+1", "DD-PBE0": "+1", "HISS": "+1", "HSE06, relaxed": "+1"}, "those_methods_agree_on_it": true, "notes": ["At charge +1, it settled outside the places or the bonding that were searched, and the values are for where it went.", "At charge +1, the film doesn't go back once the defect is undone, but in r²SCAN stays 0.31 eV over where it began.", "At charge 0, relaxing in HSE06 led to another structure, with a move of 0.8 Å, so that has no value.", "In the second form at −1, in r²SCAN, the highest filled level lies over the conduction edge or within 0.3 eV of it, so in a larger cell the band may take its electrons.", "In the second form at −1, the film doesn't go back once the defect is undone, but in r²SCAN stays 2.02 eV over where it began."], "note_on_the_runs": "A run of rough relaxations has up to four, with the time of all and the steps of the longest.", "run_times": ["rough r²SCAN relaxations of a search, in our DFT code, 30 runs (153 to 154 atoms): 37 to 583 s each on 8 vCPUs (AMD EPYC).", "relaxations with a learned potential, and not DFT, 2 runs (154 atoms): 6 s each on one shared H100.", "r²SCAN relaxation and single point, in our DFT code, 6 runs (153 to 154 atoms): 128 to 422 s each on 8 vCPUs (AMD EPYC, Intel Xeon).", "single points in HSE06, DD-PBE0, HISS, with the search for lower states, in our DFT code (154 atoms): 38 s on one H100.", "HSE06 relaxation and single point, in our DFT code (154 atoms): 25 s on one H100.", "r²SCAN force constants by finite differences, in our DFT code, 3 runs (154 atoms): 189 to 643 s each on 8 vCPUs (AMD EPYC, Intel Xeon).", "rough r²SCAN relaxations of a search, in our DFT code, 28 runs (153 to 154 atoms): 82 to 2,112 s each on 4 vCPUs (AMD EPYC, Intel Xeon).", "single points in HSE06, DD-PBE0, HISS, with the search for lower states, in our DFT code, 3 runs (153 to 154 atoms): 33 to 78 s each on one H200.", "HSE06 relaxation and single point, in our DFT code, 3 runs (153 to 154 atoms): 17 to 47 s each on one H200.", "the molecule H₂ in each method, in our DFT code (2 atoms): 55 s on one H200.", "single points in HSE06, DD-PBE0, HISS, with the search for lower states, in our DFT code (154 atoms): 560 s on 16 vCPUs (AMD EPYC).", "HSE06 relaxation and single point, in our DFT code (154 atoms): 857 s on 16 vCPUs (Intel Xeon).", "r²SCAN relaxation and single point, in our DFT code (153 atoms): 11 s on one H200.", "single points in r²SCAN, HSE06, DD-PBE0, HISS, with the search for lower states, in our DFT code (153 atoms): 92 s on one H200.", "single points in HSE06, with the search for lower states, in our DFT code (153 atoms): 29 s on one H200."]}